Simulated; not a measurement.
{"series": "Dopants on 6.25% of the Si sites of 3C-SiC (3.0×10²¹ cm⁻³)", "what_changes": "the dopant", "about": "These values are gathered from the members' own records, and the series may have further members that aren't given here. A pair of members is compared in the methods that have both. The methods disagree on it if two put it in opposite orders, each by more than any stated margin, and it's otherwise too close to tell if one is within that margin. Signs are counted likewise. A percentage is null where the mean size is within the margin. Agreement between methods doesn't show that they're right.", "quantities": [{"quantity": "free electrons for each dopant, with holes negative", "methods_and_checks": ["Plane-wave PAW calculations in VASP 6.6.1 (our patched build) of ordered supercells with the undoped lattice, on r²SCAN's structures (with rVV10 in a layered host), with no spin–orbit coupling. Our own script unfolds their bands onto the host's."], "members": [{"member": "Be", "note": "Another site or form lies close, and the other methods might prefer it. In HSE06 it has a moment. In HSE06 its carriers are neither clearly free nor clearly bound. In r²SCAN, TASK and LAK its effect on the Fermi level is uncertain. In HSE06 a band edge isn't well defined. In r²SCAN, TASK and LAK it mixes so much with the band that its mass is rough.", "r²SCAN": -2.0, "TASK": -2.0, "LAK": -2.0}, {"member": "B", "HSE06": -1.0, "r²SCAN": -1.0, "TASK": -1.0, "LAK": -1.0}, {"member": "N", "note": "It lowers its site's symmetry to the point group 3m. In HSE06, r²SCAN, TASK and LAK it has a moment. In HSE06, r²SCAN, TASK and LAK a band edge isn't well defined.", "HSE06": 0.0, "r²SCAN": 0.0, "TASK": 0.0, "LAK": 0.0}, {"member": "O", "note": "It lowers its site's symmetry to the point group mm2. In HSE06, r²SCAN, TASK and LAK it has a moment. In HSE06, r²SCAN and TASK a band edge isn't well defined. In LAK other states lie between the host's edges, so the cell's own gap is narrower.", "HSE06": 0.0, "r²SCAN": 0.0, "TASK": 0.0, "LAK": 0.0}, {"member": "Mg", "note": "In HSE06, r²SCAN, TASK and LAK it has a moment. In HSE06, r²SCAN, TASK and LAK its carriers are neither clearly free nor clearly bound. In HSE06, r²SCAN, TASK and LAK a band edge isn't well defined."}, {"member": "Al", "HSE06": -1.0, "r²SCAN": -1.0, "TASK": -1.0, "LAK": -1.0}, {"member": "P", "HSE06": 1.0, "r²SCAN": 1.0, "TASK": 1.0, "LAK": 1.0}, {"member": "S", "note": "It lowers its site's symmetry to the point group 3m. Another site or form lies close, and the other methods might prefer it. In HSE06, r²SCAN, TASK and LAK a band edge isn't well defined.", "HSE06": 0.0, "r²SCAN": 0.0, "TASK": 0.0, "LAK": 0.0}, {"member": "Ti", "HSE06": 0.0, "r²SCAN": 0.0, "TASK": 0.0, "LAK": 0.0}, {"member": "V", "note": "It lowers its site's symmetry to the point group -42m. Another site or form lies close, and the other methods might prefer it. In HSE06, r²SCAN, TASK and LAK it has a moment. In HSE06, r²SCAN, TASK and LAK other states lie between the host's edges, so the cell's own gap is narrower.", "HSE06": 0.0, "r²SCAN": 0.0, "TASK": 0.0, "LAK": 0.0}, {"member": "Zn", "note": "In HSE06, r²SCAN, TASK and LAK it has a moment. In HSE06, r²SCAN, TASK and LAK its carriers are neither clearly free nor clearly bound. In HSE06, r²SCAN, TASK and LAK a band edge isn't well defined."}, {"member": "Ga", "note": "In LAK it mixes so much with the band that its mass is rough.", "HSE06": -1.0, "r²SCAN": -1.0, "TASK": -1.0, "LAK": -1.0}, {"member": "Ge", "HSE06": 0.0, "r²SCAN": 0.0, "TASK": 0.0, "LAK": 0.0}, {"member": "As", "HSE06": 1.0, "r²SCAN": 1.0, "TASK": 1.0, "LAK": 1.0}, {"member": "Cd", "note": "In HSE06, r²SCAN, TASK and LAK it has a moment. In HSE06, r²SCAN, TASK and LAK its carriers are neither clearly free nor clearly bound. In HSE06, r²SCAN, TASK and LAK a band edge isn't well defined."}, {"member": "In", "note": "In HSE06 and LAK its carriers are neither clearly free nor clearly bound. In HSE06 and LAK a band edge isn't well defined.", "r²SCAN": -1.0, "TASK": -1.0}, {"member": "Sn", "HSE06": 0.0, "r²SCAN": 0.0, "TASK": 0.0, "LAK": 0.0}, {"member": "Sb", "HSE06": 1.0, "r²SCAN": 1.0, "TASK": 1.0, "LAK": 1.0}, {"member": "Te", "note": "In HSE06, r²SCAN, TASK and LAK its effect on the Fermi level is uncertain.", "HSE06": 2.0, "r²SCAN": 2.0, "TASK": 2.0, "LAK": 2.0}, {"member": "Tl", "note": "In HSE06, r²SCAN, TASK and LAK its carriers are neither clearly free nor clearly bound. In HSE06, r²SCAN, TASK and LAK a band edge isn't well defined."}, {"member": "Pb", "HSE06": 0.0, "r²SCAN": 0.0, "TASK": 0.0, "LAK": 0.0}, {"member": "Bi", "HSE06": 1.0, "r²SCAN": 1.0, "TASK": 1.0, "LAK": 1.0}], "agreement": {"margin": 0.15, "all methods": {"on_each_member's_sign": {"agree": 10, "disagree": 0, "too_close_to_tell": 8}, "on_each_pair's_order": {"agree": 113, "disagree": 0, "too_close_to_tell": 40}}, "TASK against r²SCAN": {"on_each_member's_sign": {"agree": 10, "disagree": 0, "too_close_to_tell": 8}, "on_each_pair's_order": {"agree": 113, "disagree": 0, "too_close_to_tell": 40}, "mean_difference": 0.0, "mean_absolute_difference_as_percent_of_the_mean_size": 0.0, "mean_absolute_difference_in_changes_between_members_as_percent_of_their_mean_size": 0.0}, "LAK against r²SCAN": {"on_each_member's_sign": {"agree": 9, "disagree": 0, "too_close_to_tell": 8}, "on_each_pair's_order": {"agree": 99, "disagree": 0, "too_close_to_tell": 37}, "mean_difference": 0.0, "mean_absolute_difference_as_percent_of_the_mean_size": 0.0, "mean_absolute_difference_in_changes_between_members_as_percent_of_their_mean_size": 0.0}, "HSE06 against r²SCAN": {"on_each_member's_sign": {"agree": 8, "disagree": 0, "too_close_to_tell": 8}, "on_each_pair's_order": {"agree": 83, "disagree": 0, "too_close_to_tell": 37}, "mean_difference": 0.0, "mean_absolute_difference_as_percent_of_the_mean_size": 0.0, "mean_absolute_difference_in_changes_between_members_as_percent_of_their_mean_size": 0.0}}}, {"quantity": "the gap between the cell's own filled and empty bands, at the undoped lattice, in eV", "methods_and_checks": ["Plane-wave PAW calculations in VASP 6.6.1 (our patched build) of ordered supercells with the undoped lattice, on r²SCAN's structures (with rVV10 in a layered host), with no spin–orbit coupling. Our own script unfolds their bands onto the host's. It's over the k-points that were run, and counts the dopant's own bands. It's negative where they overlap, and isn't given where the carriers are clearly free or a band is partly filled."], "members": [{"member": "Be", "note": "Another site or form lies close, and the other methods might prefer it. In HSE06 it has a moment. In HSE06 its carriers are neither clearly free nor clearly bound. In r²SCAN, TASK and LAK its effect on the Fermi level is uncertain. In HSE06 a band edge isn't well defined. In r²SCAN, TASK and LAK it mixes so much with the band that its mass is rough."}, {"member": "N", "note": "It lowers its site's symmetry to the point group 3m. In HSE06, r²SCAN, TASK and LAK it has a moment. In HSE06, r²SCAN, TASK and LAK a band edge isn't well defined.", "HSE06": 1.112, "r²SCAN": 0.465, "TASK": 0.462, "LAK": 0.653}, {"member": "O", "note": "It lowers its site's symmetry to the point group mm2. In HSE06, r²SCAN, TASK and LAK it has a moment. In HSE06, r²SCAN and TASK a band edge isn't well defined. In LAK other states lie between the host's edges, so the cell's own gap is narrower.", "HSE06": 1.444, "r²SCAN": 0.659, "TASK": 0.762, "LAK": 0.928}, {"member": "Mg", "note": "In HSE06, r²SCAN, TASK and LAK it has a moment. In HSE06, r²SCAN, TASK and LAK its carriers are neither clearly free nor clearly bound. In HSE06, r²SCAN, TASK and LAK a band edge isn't well defined.", "HSE06": -0.39}, {"member": "S", "note": "It lowers its site's symmetry to the point group 3m. Another site or form lies close, and the other methods might prefer it. In HSE06, r²SCAN, TASK and LAK a band edge isn't well defined.", "HSE06": 0.874, "r²SCAN": 0.404, "TASK": 0.605, "LAK": 0.705}, {"member": "Ti", "HSE06": 2.445, "r²SCAN": 1.954, "TASK": 2.22, "LAK": 2.311}, {"member": "V", "note": "It lowers its site's symmetry to the point group -42m. Another site or form lies close, and the other methods might prefer it. In HSE06, r²SCAN, TASK and LAK it has a moment. In HSE06, r²SCAN, TASK and LAK other states lie between the host's edges, so the cell's own gap is narrower.", "HSE06": 1.719, "r²SCAN": 0.425, "TASK": 0.446, "LAK": 0.705}, {"member": "Zn", "note": "In HSE06, r²SCAN, TASK and LAK it has a moment. In HSE06, r²SCAN, TASK and LAK its carriers are neither clearly free nor clearly bound. In HSE06, r²SCAN, TASK and LAK a band edge isn't well defined."}, {"member": "Ga", "note": "In LAK it mixes so much with the band that its mass is rough."}, {"member": "Ge", "HSE06": 2.247, "r²SCAN": 1.746, "TASK": 2.017, "LAK": 2.153}, {"member": "Cd", "note": "In HSE06, r²SCAN, TASK and LAK it has a moment. In HSE06, r²SCAN, TASK and LAK its carriers are neither clearly free nor clearly bound. In HSE06, r²SCAN, TASK and LAK a band edge isn't well defined.", "HSE06": -0.376}, {"member": "In", "note": "In HSE06 and LAK its carriers are neither clearly free nor clearly bound. In HSE06 and LAK a band edge isn't well defined."}, {"member": "Sn", "HSE06": 2.226, "r²SCAN": 1.731, "TASK": 1.999, "LAK": 2.098}, {"member": "Te", "note": "In HSE06, r²SCAN, TASK and LAK its effect on the Fermi level is uncertain."}, {"member": "Tl", "note": "In HSE06, r²SCAN, TASK and LAK its carriers are neither clearly free nor clearly bound. In HSE06, r²SCAN, TASK and LAK a band edge isn't well defined."}, {"member": "Pb", "HSE06": 2.278, "r²SCAN": 1.797, "TASK": 2.072, "LAK": 2.145}], "agreement": {"margin": 0.01, "all methods": {"on_each_member's_sign": {"agree": 8, "disagree": 0}, "on_each_pair's_order": {"agree": 23, "disagree": 4, "too_close_to_tell": 1}}, "r²SCAN against HSE06": {"on_each_member's_sign": {"agree": 8, "disagree": 0}, "on_each_pair's_order": {"agree": 26, "disagree": 2}, "mean_difference": -0.645, "mean_absolute_difference_as_percent_of_the_mean_size": 36.0, "mean_absolute_difference_in_changes_between_members_as_percent_of_their_mean_size": 39.3}, "TASK against HSE06": {"on_each_member's_sign": {"agree": 8, "disagree": 0}, "on_each_pair's_order": {"agree": 24, "disagree": 4}, "mean_difference": -0.47, "mean_absolute_difference_as_percent_of_the_mean_size": 26.2, "mean_absolute_difference_in_changes_between_members_as_percent_of_their_mean_size": 56.0}, "LAK against HSE06": {"on_each_member's_sign": {"agree": 8, "disagree": 0}, "on_each_pair's_order": {"agree": 24, "disagree": 2, "too_close_to_tell": 2}, "mean_difference": -0.331, "mean_absolute_difference_as_percent_of_the_mean_size": 18.5, "mean_absolute_difference_in_changes_between_members_as_percent_of_their_mean_size": 47.6}}}, {"quantity": "the change in the gap between the host's band edges, at the undoped lattice, in eV", "methods_and_checks": ["Plane-wave PAW calculations in VASP 6.6.1 (our patched build) of ordered supercells with the undoped lattice, on r²SCAN's structures (with rVV10 in a layered host), with no spin–orbit coupling. Our own script unfolds their bands onto the host's. None of these functionals has the carriers' dynamical screening, which narrows a real doped crystal's gap, and only the hybrid has part of their exchange. The gap's narrowing by carriers missed our check: for Si in β-Ga₂O₃ and Zn in GaAs, HSE06 gave only about 12% of that inferred from measurements, and the meta-GGAs about 5%. For 11 isovalent dopants in tetrahedral hosts and In₂O₃, HSE06's change of gap, with the lattice free, always had the measured sign, and a median error of 0.02 eV, or 18% (15 to 34% in the meta-GGAs). It missed our check on the differences between one host's dopants. The array's shape matters. For 147 dopants in two shapes of cell, scaled to one concentration, r²SCAN's change of gap differed by a median of 0.012 eV (28% of it), and for one in ten by over 0.04 eV, or more than its own size. The edges are the host's own, at Γ and at X, and each is the mean of any states that the dopant splits, at one k-point of the cell. Its own states, a split-off one or another valley may lie further into the gap."], "members": [{"member": "Be", "note": "Another site or form lies close, and the other methods might prefer it. In HSE06 it has a moment. In HSE06 its carriers are neither clearly free nor clearly bound. In r²SCAN, TASK and LAK its effect on the Fermi level is uncertain. In HSE06 a band edge isn't well defined. In r²SCAN, TASK and LAK it mixes so much with the band that its mass is rough.", "r²SCAN": -0.024, "TASK": -0.024, "LAK": -0.043}, {"member": "B", "HSE06": -0.09, "r²SCAN": -0.002, "TASK": -0.009, "LAK": -0.004}, {"member": "N", "note": "It lowers its site's symmetry to the point group 3m. In HSE06, r²SCAN, TASK and LAK it has a moment. In HSE06, r²SCAN, TASK and LAK a band edge isn't well defined."}, {"member": "O", "note": "It lowers its site's symmetry to the point group mm2. In HSE06, r²SCAN, TASK and LAK it has a moment. In HSE06, r²SCAN and TASK a band edge isn't well defined. In LAK other states lie between the host's edges, so the cell's own gap is narrower.", "LAK": 0.413}, {"member": "Mg", "note": "In HSE06, r²SCAN, TASK and LAK it has a moment. In HSE06, r²SCAN, TASK and LAK its carriers are neither clearly free nor clearly bound. In HSE06, r²SCAN, TASK and LAK a band edge isn't well defined."}, {"member": "Al", "HSE06": -0.098, "r²SCAN": 0.0, "TASK": 0.006, "LAK": -0.014}, {"member": "P", "HSE06": -0.077, "r²SCAN": -0.005, "TASK": -0.063, "LAK": -0.072}, {"member": "S", "note": "It lowers its site's symmetry to the point group 3m. Another site or form lies close, and the other methods might prefer it. In HSE06, r²SCAN, TASK and LAK a band edge isn't well defined."}, {"member": "Ti", "HSE06": 0.221, "r²SCAN": 0.234, "TASK": 0.23, "LAK": 0.178}, {"member": "V", "note": "It lowers its site's symmetry to the point group -42m. Another site or form lies close, and the other methods might prefer it. In HSE06, r²SCAN, TASK and LAK it has a moment. In HSE06, r²SCAN, TASK and LAK other states lie between the host's edges, so the cell's own gap is narrower.", "HSE06": 0.23, "r²SCAN": 0.238, "TASK": 0.231, "LAK": 0.18}, {"member": "Zn", "note": "In HSE06, r²SCAN, TASK and LAK it has a moment. In HSE06, r²SCAN, TASK and LAK its carriers are neither clearly free nor clearly bound. In HSE06, r²SCAN, TASK and LAK a band edge isn't well defined."}, {"member": "Ga", "note": "In LAK it mixes so much with the band that its mass is rough.", "HSE06": -0.09, "r²SCAN": 0.011, "TASK": 0.015, "LAK": -0.018}, {"member": "Ge", "HSE06": 0.023, "r²SCAN": 0.025, "TASK": 0.028, "LAK": 0.02}, {"member": "As", "HSE06": -0.074, "r²SCAN": 0.002, "TASK": -0.051, "LAK": -0.063}, {"member": "Cd", "note": "In HSE06, r²SCAN, TASK and LAK it has a moment. In HSE06, r²SCAN, TASK and LAK its carriers are neither clearly free nor clearly bound. In HSE06, r²SCAN, TASK and LAK a band edge isn't well defined."}, {"member": "In", "note": "In HSE06 and LAK its carriers are neither clearly free nor clearly bound. In HSE06 and LAK a band edge isn't well defined.", "r²SCAN": -0.035, "TASK": -0.036}, {"member": "Sn", "HSE06": 0.003, "r²SCAN": 0.011, "TASK": 0.01, "LAK": -0.035}, {"member": "Sb", "HSE06": -0.116, "r²SCAN": -0.032, "TASK": -0.089, "LAK": -0.124}, {"member": "Te", "note": "In HSE06, r²SCAN, TASK and LAK its effect on the Fermi level is uncertain.", "HSE06": -0.282, "r²SCAN": -0.139, "TASK": -0.242, "LAK": -0.284}, {"member": "Tl", "note": "In HSE06, r²SCAN, TASK and LAK its carriers are neither clearly free nor clearly bound. In HSE06, r²SCAN, TASK and LAK a band edge isn't well defined."}, {"member": "Pb", "HSE06": 0.054, "r²SCAN": 0.077, "TASK": 0.083, "LAK": 0.012}, {"member": "Bi", "HSE06": -0.042, "r²SCAN": 0.052, "TASK": 0.005, "LAK": -0.05}], "agreement": {"margin": 0.01, "all methods": {"on_each_member's_sign": {"agree": 8, "disagree": 3, "too_close_to_tell": 4}, "on_each_pair's_order": {"agree": 76, "disagree": 19, "too_close_to_tell": 10}}, "TASK against r²SCAN": {"on_each_member's_sign": {"agree": 9, "disagree": 0, "too_close_to_tell": 6}, "on_each_pair's_order": {"agree": 83, "disagree": 5, "too_close_to_tell": 17}, "mean_difference": -0.0213, "mean_absolute_difference_as_percent_of_the_mean_size": 40.2, "mean_absolute_difference_in_changes_between_members_as_percent_of_their_mean_size": 35.1}, "LAK against r²SCAN": {"on_each_member's_sign": {"agree": 7, "disagree": 3, "too_close_to_tell": 4}, "on_each_pair's_order": {"agree": 66, "disagree": 10, "too_close_to_tell": 15}, "mean_difference": -0.0546, "mean_absolute_difference_as_percent_of_the_mean_size": 89.8, "mean_absolute_difference_in_changes_between_members_as_percent_of_their_mean_size": 45.1}, "HSE06 against r²SCAN": {"on_each_member's_sign": {"agree": 6, "disagree": 2, "too_close_to_tell": 5}, "on_each_pair's_order": {"agree": 63, "disagree": 3, "too_close_to_tell": 12}, "mean_difference": -0.0623, "mean_absolute_difference_as_percent_of_the_mean_size": 97.8, "mean_absolute_difference_in_changes_between_members_as_percent_of_their_mean_size": 49.6}}}, {"quantity": "the change in the gap once the lattice is free, in eV", "methods_and_checks": ["Plane-wave PAW calculations in VASP 6.6.1 (our patched build) of ordered supercells with the undoped lattice, on r²SCAN's structures (with rVV10 in a layered host), with no spin–orbit coupling. Our own script unfolds their bands onto the host's. None of these functionals has the carriers' dynamical screening, which narrows a real doped crystal's gap, and only the hybrid has part of their exchange. The gap's narrowing by carriers missed our check: for Si in β-Ga₂O₃ and Zn in GaAs, HSE06 gave only about 12% of that inferred from measurements, and the meta-GGAs about 5%. For 11 isovalent dopants in tetrahedral hosts and In₂O₃, HSE06's change of gap, with the lattice free, always had the measured sign, and a median error of 0.02 eV, or 18% (15 to 34% in the meta-GGAs). It missed our check on the differences between one host's dopants. The array's shape matters. For 147 dopants in two shapes of cell, scaled to one concentration, r²SCAN's change of gap differed by a median of 0.012 eV (28% of it), and for one in ten by over 0.04 eV, or more than its own size. The edges are the host's own, at Γ and at X, and each is the mean of any states that the dopant splits, at one k-point of the cell. Its own states, a split-off one or another valley may lie further into the gap. To that is added the undoped host's change of gap, in r²SCAN, under the strain that would free the doped cell."], "members": [{"member": "Be", "note": "Another site or form lies close, and the other methods might prefer it. In HSE06 it has a moment. In HSE06 its carriers are neither clearly free nor clearly bound. In r²SCAN, TASK and LAK its effect on the Fermi level is uncertain. In HSE06 a band edge isn't well defined. In r²SCAN, TASK and LAK it mixes so much with the band that its mass is rough.", "r²SCAN": -0.027, "TASK": -0.026, "LAK": -0.046}, {"member": "B", "HSE06": -0.102, "r²SCAN": -0.014, "TASK": -0.021, "LAK": -0.017}, {"member": "N", "note": "It lowers its site's symmetry to the point group 3m. In HSE06, r²SCAN, TASK and LAK it has a moment. In HSE06, r²SCAN, TASK and LAK a band edge isn't well defined."}, {"member": "O", "note": "It lowers its site's symmetry to the point group mm2. In HSE06, r²SCAN, TASK and LAK it has a moment. In HSE06, r²SCAN and TASK a band edge isn't well defined. In LAK other states lie between the host's edges, so the cell's own gap is narrower.", "LAK": 0.415}, {"member": "Mg", "note": "In HSE06, r²SCAN, TASK and LAK it has a moment. In HSE06, r²SCAN, TASK and LAK its carriers are neither clearly free nor clearly bound. In HSE06, r²SCAN, TASK and LAK a band edge isn't well defined."}, {"member": "Al", "HSE06": -0.091, "r²SCAN": 0.006, "TASK": 0.013, "LAK": -0.007}, {"member": "P", "HSE06": -0.082, "r²SCAN": -0.01, "TASK": -0.068, "LAK": -0.077}, {"member": "S", "note": "It lowers its site's symmetry to the point group 3m. Another site or form lies close, and the other methods might prefer it. In HSE06, r²SCAN, TASK and LAK a band edge isn't well defined."}, {"member": "Ti", "HSE06": 0.232, "r²SCAN": 0.245, "TASK": 0.241, "LAK": 0.189}, {"member": "V", "note": "It lowers its site's symmetry to the point group -42m. Another site or form lies close, and the other methods might prefer it. In HSE06, r²SCAN, TASK and LAK it has a moment. In HSE06, r²SCAN, TASK and LAK other states lie between the host's edges, so the cell's own gap is narrower.", "HSE06": 0.238, "r²SCAN": 0.246, "TASK": 0.239, "LAK": 0.188}, {"member": "Zn", "note": "In HSE06, r²SCAN, TASK and LAK it has a moment. In HSE06, r²SCAN, TASK and LAK its carriers are neither clearly free nor clearly bound. In HSE06, r²SCAN, TASK and LAK a band edge isn't well defined."}, {"member": "Ga", "note": "In LAK it mixes so much with the band that its mass is rough.", "HSE06": -0.081, "r²SCAN": 0.019, "TASK": 0.023, "LAK": -0.01}, {"member": "Ge", "HSE06": 0.029, "r²SCAN": 0.031, "TASK": 0.034, "LAK": 0.026}, {"member": "As", "HSE06": -0.07, "r²SCAN": 0.006, "TASK": -0.047, "LAK": -0.059}, {"member": "Cd", "note": "In HSE06, r²SCAN, TASK and LAK it has a moment. In HSE06, r²SCAN, TASK and LAK its carriers are neither clearly free nor clearly bound. In HSE06, r²SCAN, TASK and LAK a band edge isn't well defined."}, {"member": "In", "note": "In HSE06 and LAK its carriers are neither clearly free nor clearly bound. In HSE06 and LAK a band edge isn't well defined.", "r²SCAN": -0.015, "TASK": -0.016}, {"member": "Sn", "HSE06": 0.022, "r²SCAN": 0.03, "TASK": 0.029, "LAK": -0.015}, {"member": "Sb", "HSE06": -0.098, "r²SCAN": -0.014, "TASK": -0.071, "LAK": -0.107}, {"member": "Te", "note": "In HSE06, r²SCAN, TASK and LAK its effect on the Fermi level is uncertain.", "HSE06": -0.265, "r²SCAN": -0.122, "TASK": -0.226, "LAK": -0.267}, {"member": "Tl", "note": "In HSE06, r²SCAN, TASK and LAK its carriers are neither clearly free nor clearly bound. In HSE06, r²SCAN, TASK and LAK a band edge isn't well defined."}, {"member": "Pb", "HSE06": 0.079, "r²SCAN": 0.102, "TASK": 0.108, "LAK": 0.037}, {"member": "Bi", "HSE06": -0.017, "r²SCAN": 0.077, "TASK": 0.03, "LAK": -0.025}], "agreement": {"margin": 0.01, "all methods": {"on_each_member's_sign": {"agree": 9, "disagree": 4, "too_close_to_tell": 2}, "on_each_pair's_order": {"agree": 74, "disagree": 12, "too_close_to_tell": 19}}, "TASK against r²SCAN": {"on_each_member's_sign": {"agree": 12, "disagree": 0, "too_close_to_tell": 3}, "on_each_pair's_order": {"agree": 84, "disagree": 5, "too_close_to_tell": 16}, "mean_difference": -0.0212, "mean_absolute_difference_as_percent_of_the_mean_size": 37.3, "mean_absolute_difference_in_changes_between_members_as_percent_of_their_mean_size": 34.4}, "LAK against r²SCAN": {"on_each_member's_sign": {"agree": 8, "disagree": 2, "too_close_to_tell": 4}, "on_each_pair's_order": {"agree": 70, "disagree": 7, "too_close_to_tell": 14}, "mean_difference": -0.0546, "mean_absolute_difference_as_percent_of_the_mean_size": 80.6, "mean_absolute_difference_in_changes_between_members_as_percent_of_their_mean_size": 43.2}, "HSE06 against r²SCAN": {"on_each_member's_sign": {"agree": 8, "disagree": 2, "too_close_to_tell": 3}, "on_each_pair's_order": {"agree": 65, "disagree": 3, "too_close_to_tell": 10}, "mean_difference": -0.0622, "mean_absolute_difference_as_percent_of_the_mean_size": 87.6, "mean_absolute_difference_in_changes_between_members_as_percent_of_their_mean_size": 47.6}}}, {"quantity": "the Fermi level's depth into the valence band, in eV", "methods_and_checks": ["Plane-wave PAW calculations in VASP 6.6.1 (our patched build) of ordered supercells with the undoped lattice, on r²SCAN's structures (with rVV10 in a layered host), with no spin–orbit coupling. Our own script unfolds their bands onto the host's. The rise of the absorption edge, or of the Fermi level over the valence edge, missed our check: for 10 donors in oxides and GaN, HSE06's was always above the measured one, by a median of 0.24 eV, or 82%, and the meta-GGAs' by 0.23 to 0.29 eV. It had the right order in 39 of the 41 pairs of one lab's samples that differ by over 0.05 eV. Between two shapes of cell, for 120 donors and acceptors in r²SCAN, the dopant's effect on the Fermi level differed by a median of 0.006 eV (2% of its depth), and for one in ten by over 0.04 eV (9%). Its effect on the mass differed by under 4% of the mass for nine in ten."], "members": [{"member": "Be", "note": "Another site or form lies close, and the other methods might prefer it. In HSE06 it has a moment. In HSE06 its carriers are neither clearly free nor clearly bound. In r²SCAN, TASK and LAK its effect on the Fermi level is uncertain. In HSE06 a band edge isn't well defined. In r²SCAN, TASK and LAK it mixes so much with the band that its mass is rough.", "TASK": 0.443, "LAK": 0.433}, {"member": "B", "HSE06": 0.287, "TASK": 0.269, "LAK": 0.262}, {"member": "Al", "HSE06": 0.239, "TASK": 0.224, "LAK": 0.216}, {"member": "Ga", "note": "In LAK it mixes so much with the band that its mass is rough.", "HSE06": 0.232, "TASK": 0.217, "LAK": 0.208}]}, {"quantity": "the holes' optical mass, in free electron masses", "methods_and_checks": ["Plane-wave PAW calculations in VASP 6.6.1 (our patched build) of ordered supercells with the undoped lattice, on r²SCAN's structures (with rVV10 in a layered host), with no spin–orbit coupling. Our own script unfolds their bands onto the host's. The masses missed our check against measured plasma energies: for 10 pairs of host and dopant, HSE06's median error was 32%, and the meta-GGAs' 19 to 34%. In HSE06, Mo in In₂O₃ got no mass, and counts as a miss. P in Ge was within 1%, Sn in In₂O₃ about 10% too light, C in GaAs 45% too heavy, and Nb in SrTiO₃ 65% too light. Two labs' masses for Al in ZnO themselves differ by a factor of 1.8. Between two shapes of cell, for 120 donors and acceptors in r²SCAN, the dopant's effect on the Fermi level differed by a median of 0.006 eV (2% of its depth), and for one in ten by over 0.04 eV (9%). Its effect on the mass differed by under 4% of the mass for nine in ten."], "members": [{"member": "Be", "note": "Another site or form lies close, and the other methods might prefer it. In HSE06 it has a moment. In HSE06 its carriers are neither clearly free nor clearly bound. In r²SCAN, TASK and LAK its effect on the Fermi level is uncertain. In HSE06 a band edge isn't well defined. In r²SCAN, TASK and LAK it mixes so much with the band that its mass is rough.", "r²SCAN": 0.826, "TASK": 0.785, "LAK": 0.834}, {"member": "B", "HSE06": 0.671, "r²SCAN": 0.717, "TASK": 0.678, "LAK": 0.718}, {"member": "Al", "HSE06": 0.722, "r²SCAN": 0.778, "TASK": 0.74, "LAK": 0.783}, {"member": "Ga", "note": "In LAK it mixes so much with the band that its mass is rough.", "HSE06": 0.704, "r²SCAN": 0.757, "TASK": 0.718, "LAK": 0.763}], "agreement": {"margin": 0.06, "all methods": {"on_each_member's_sign": {"agree": 4, "disagree": 0}, "on_each_pair's_order": {"agree": 2, "disagree": 0, "too_close_to_tell": 4}}, "TASK against r²SCAN": {"on_each_member's_sign": {"agree": 4, "disagree": 0}, "on_each_pair's_order": {"agree": 3, "disagree": 0, "too_close_to_tell": 3}, "mean_difference": -0.0392, "mean_absolute_difference_as_percent_of_the_mean_size": 5.1, "mean_absolute_difference_in_changes_between_members_as_percent_of_their_mean_size": null}, "LAK against r²SCAN": {"on_each_member's_sign": {"agree": 4, "disagree": 0}, "on_each_pair's_order": {"agree": 3, "disagree": 0, "too_close_to_tell": 3}, "mean_difference": 0.005, "mean_absolute_difference_as_percent_of_the_mean_size": 0.6, "mean_absolute_difference_in_changes_between_members_as_percent_of_their_mean_size": null}, "HSE06 against r²SCAN": {"on_each_member's_sign": {"agree": 3, "disagree": 0}, "on_each_pair's_order": {"agree": 0, "disagree": 0, "too_close_to_tell": 3}, "mean_difference": -0.0517, "mean_absolute_difference_as_percent_of_the_mean_size": 6.9, "mean_absolute_difference_in_changes_between_members_as_percent_of_their_mean_size": null}}}, {"quantity": "the holes' optical mass over that of the undoped host's rigid bands with as many, less one, in %", "methods_and_checks": ["Plane-wave PAW calculations in VASP 6.6.1 (our patched build) of ordered supercells with the undoped lattice, on r²SCAN's structures (with rVV10 in a layered host), with no spin–orbit coupling. Our own script unfolds their bands onto the host's. Between two shapes of cell, for 120 donors and acceptors in r²SCAN, the dopant's effect on the Fermi level differed by a median of 0.006 eV (2% of its depth), and for one in ten by over 0.04 eV (9%). Its effect on the mass differed by under 4% of the mass for nine in ten."], "members": [{"member": "Be", "note": "Another site or form lies close, and the other methods might prefer it. In HSE06 it has a moment. In HSE06 its carriers are neither clearly free nor clearly bound. In r²SCAN, TASK and LAK its effect on the Fermi level is uncertain. In HSE06 a band edge isn't well defined. In r²SCAN, TASK and LAK it mixes so much with the band that its mass is rough.", "r²SCAN": 9.0, "TASK": 9.0, "LAK": 9.0}, {"member": "B", "HSE06": -4.0, "r²SCAN": -2.0, "TASK": -2.0, "LAK": -2.0}, {"member": "Al", "HSE06": 3.0, "r²SCAN": 7.0, "TASK": 7.0, "LAK": 7.0}, {"member": "Ga", "note": "In LAK it mixes so much with the band that its mass is rough.", "HSE06": 0.0, "r²SCAN": 4.0, "TASK": 4.0, "LAK": 5.0}], "agreement": {"margin": 8.0, "all methods": {"on_each_member's_sign": {"agree": 1, "disagree": 0, "too_close_to_tell": 3}, "on_each_pair's_order": {"agree": 1, "disagree": 0, "too_close_to_tell": 5}}, "TASK against r²SCAN": {"on_each_member's_sign": {"agree": 1, "disagree": 0, "too_close_to_tell": 3}, "on_each_pair's_order": {"agree": 2, "disagree": 0, "too_close_to_tell": 4}, "mean_difference": 0.0, "mean_absolute_difference_as_percent_of_the_mean_size": null, "mean_absolute_difference_in_changes_between_members_as_percent_of_their_mean_size": null}, "LAK against r²SCAN": {"on_each_member's_sign": {"agree": 1, "disagree": 0, "too_close_to_tell": 3}, "on_each_pair's_order": {"agree": 2, "disagree": 0, "too_close_to_tell": 4}, "mean_difference": 0.25, "mean_absolute_difference_as_percent_of_the_mean_size": null, "mean_absolute_difference_in_changes_between_members_as_percent_of_their_mean_size": null}, "HSE06 against r²SCAN": {"on_each_member's_sign": {"agree": 0, "disagree": 0, "too_close_to_tell": 3}, "on_each_pair's_order": {"agree": 0, "disagree": 0, "too_close_to_tell": 3}, "mean_difference": -3.33, "mean_absolute_difference_as_percent_of_the_mean_size": null, "mean_absolute_difference_in_changes_between_members_as_percent_of_their_mean_size": null}}}, {"quantity": "the lattice's mean linear strain over the dopants' density, in Å³", "methods_and_checks": ["r²SCAN in VASP 6.6.1 (our patched build): the stress of an ordered supercell, relaxed at the undoped lattice, over the host's stiffness. Against measured lattices, for 17 dopants in Si, Ge, diamond, GaAs, GaSb and two oxides, the median error in the strain over the dopants' density was 0.25 Å³, or 9%, with every sign right, which passed our check. In those oxides, Nb's in SrTiO₃ was 1% too large, and Sn's in In₂O₃ 37% too small. It has no layered host."], "members": [{"member": "Be", "note": "Another site or form lies close, and the other methods might prefer it. In HSE06 it has a moment. In HSE06 its carriers are neither clearly free nor clearly bound. In r²SCAN, TASK and LAK its effect on the Fermi level is uncertain. In HSE06 a band edge isn't well defined. In r²SCAN, TASK and LAK it mixes so much with the band that its mass is rough.", "r²SCAN": -0.39}, {"member": "B", "r²SCAN": -2.1}, {"member": "N", "note": "It lowers its site's symmetry to the point group 3m. In HSE06, r²SCAN, TASK and LAK it has a moment. In HSE06, r²SCAN, TASK and LAK a band edge isn't well defined.", "r²SCAN": -1.81}, {"member": "O", "note": "It lowers its site's symmetry to the point group mm2. In HSE06, r²SCAN, TASK and LAK it has a moment. In HSE06, r²SCAN and TASK a band edge isn't well defined. In LAK other states lie between the host's edges, so the cell's own gap is narrower.", "r²SCAN": 0.4}, {"member": "Mg", "note": "In HSE06, r²SCAN, TASK and LAK it has a moment. In HSE06, r²SCAN, TASK and LAK its carriers are neither clearly free nor clearly bound. In HSE06, r²SCAN, TASK and LAK a band edge isn't well defined.", "r²SCAN": 2.44}, {"member": "Al", "r²SCAN": 1.16}, {"member": "P", "r²SCAN": -0.86}, {"member": "S", "note": "It lowers its site's symmetry to the point group 3m. Another site or form lies close, and the other methods might prefer it. In HSE06, r²SCAN, TASK and LAK a band edge isn't well defined.", "r²SCAN": 0.64}, {"member": "Ti", "r²SCAN": 1.82}, {"member": "V", "note": "It lowers its site's symmetry to the point group -42m. Another site or form lies close, and the other methods might prefer it. In HSE06, r²SCAN, TASK and LAK it has a moment. In HSE06, r²SCAN, TASK and LAK other states lie between the host's edges, so the cell's own gap is narrower.", "r²SCAN": 1.3}, {"member": "Zn", "note": "In HSE06, r²SCAN, TASK and LAK it has a moment. In HSE06, r²SCAN, TASK and LAK its carriers are neither clearly free nor clearly bound. In HSE06, r²SCAN, TASK and LAK a band edge isn't well defined.", "r²SCAN": 1.55}, {"member": "Ga", "note": "In LAK it mixes so much with the band that its mass is rough.", "r²SCAN": 1.39}, {"member": "Ge", "r²SCAN": 1.03}, {"member": "As", "r²SCAN": 0.69}, {"member": "Cd", "note": "In HSE06, r²SCAN, TASK and LAK it has a moment. In HSE06, r²SCAN, TASK and LAK its carriers are neither clearly free nor clearly bound. In HSE06, r²SCAN, TASK and LAK a band edge isn't well defined.", "r²SCAN": 3.45}, {"member": "In", "note": "In HSE06 and LAK its carriers are neither clearly free nor clearly bound. In HSE06 and LAK a band edge isn't well defined.", "r²SCAN": 3.48}, {"member": "Sn", "r²SCAN": 3.3}, {"member": "Sb", "r²SCAN": 2.98}, {"member": "Te", "note": "In HSE06, r²SCAN, TASK and LAK its effect on the Fermi level is uncertain.", "r²SCAN": 2.87}, {"member": "Tl", "note": "In HSE06, r²SCAN, TASK and LAK its carriers are neither clearly free nor clearly bound. In HSE06, r²SCAN, TASK and LAK a band edge isn't well defined.", "r²SCAN": 4.08}, {"member": "Pb", "r²SCAN": 4.23}, {"member": "Bi", "r²SCAN": 4.18}]}, {"quantity": "the scattering potential for holes, in eV Å³", "methods_and_checks": ["Plane-wave PAW calculations in VASP 6.6.1 (our patched build) of ordered supercells with the undoped lattice, on r²SCAN's structures (with rVV10 in a layered host), with no spin–orbit coupling. Our own script unfolds their bands onto the host's. The array folds host states near the valence edge onto each other, and the dopant's self-consistent potential mixes them. The scattering potential is the root-mean-square matrix element between those that first become nearly level, about 0.17 eV from the edge and 1.02 Å⁻¹ apart, times the cell's volume. Where a second band is nearly level at the same wavevector, the mean includes the element with it too, which may be zero by symmetry. In the Born approximation the rate of scattering between them goes as its square. It isn't a mobility, and says nothing of scattering between other states. It's left out where the dopant mixes them strongly with further levels. It hasn't been checked against measurements."], "members": [{"member": "Be", "note": "Another site or form lies close, and the other methods might prefer it. In HSE06 it has a moment. In HSE06 its carriers are neither clearly free nor clearly bound. In r²SCAN, TASK and LAK its effect on the Fermi level is uncertain. In HSE06 a band edge isn't well defined. In r²SCAN, TASK and LAK it mixes so much with the band that its mass is rough.", "r²SCAN": 69.0, "TASK": 72.0, "LAK": 73.0}, {"member": "B", "HSE06": 37.0, "r²SCAN": 31.0, "TASK": 34.0, "LAK": 32.0}, {"member": "Al", "HSE06": 50.0, "r²SCAN": 41.0, "TASK": 41.0, "LAK": 42.0}, {"member": "Ga", "note": "In LAK it mixes so much with the band that its mass is rough.", "HSE06": 66.0, "r²SCAN": 55.0, "TASK": 57.0, "LAK": 59.0}, {"member": "In", "note": "In HSE06 and LAK its carriers are neither clearly free nor clearly bound. In HSE06 and LAK a band edge isn't well defined.", "r²SCAN": 76.0, "TASK": 79.0}], "agreement": {"margin": 10.0, "all methods": {"on_each_member's_sign": {"agree": 5, "disagree": 0}, "on_each_pair's_order": {"agree": 8, "disagree": 0, "too_close_to_tell": 2}}, "TASK against r²SCAN": {"on_each_member's_sign": {"agree": 5, "disagree": 0}, "on_each_pair's_order": {"agree": 8, "disagree": 0, "too_close_to_tell": 2}, "mean_difference": 2.2, "mean_absolute_difference_as_percent_of_the_mean_size": 4.0, "mean_absolute_difference_in_changes_between_members_as_percent_of_their_mean_size": 5.9}, "LAK against r²SCAN": {"on_each_member's_sign": {"agree": 4, "disagree": 0}, "on_each_pair's_order": {"agree": 5, "disagree": 0, "too_close_to_tell": 1}, "mean_difference": 2.5, "mean_absolute_difference_as_percent_of_the_mean_size": 5.1, "mean_absolute_difference_in_changes_between_members_as_percent_of_their_mean_size": 9.4}, "HSE06 against r²SCAN": {"on_each_member's_sign": {"agree": 3, "disagree": 0}, "on_each_pair's_order": {"agree": 2, "disagree": 0, "too_close_to_tell": 1}, "mean_difference": 8.67, "mean_absolute_difference_as_percent_of_the_mean_size": 20.5, "mean_absolute_difference_in_changes_between_members_as_percent_of_their_mean_size": 20.8}}}, {"quantity": "the Fermi level's depth into the conduction band, in eV", "methods_and_checks": ["Plane-wave PAW calculations in VASP 6.6.1 (our patched build) of ordered supercells with the undoped lattice, on r²SCAN's structures (with rVV10 in a layered host), with no spin–orbit coupling. Our own script unfolds their bands onto the host's. The rise of the absorption edge, or of the Fermi level over the valence edge, missed our check: for 10 donors in oxides and GaN, HSE06's was always above the measured one, by a median of 0.24 eV, or 82%, and the meta-GGAs' by 0.23 to 0.29 eV. It had the right order in 39 of the 41 pairs of one lab's samples that differ by over 0.05 eV. Between two shapes of cell, for 120 donors and acceptors in r²SCAN, the dopant's effect on the Fermi level differed by a median of 0.006 eV (2% of its depth), and for one in ten by over 0.04 eV (9%). Its effect on the mass differed by under 4% of the mass for nine in ten."], "members": [{"member": "P", "HSE06": 0.986, "r²SCAN": 0.931, "TASK": 1.005, "LAK": 0.916}, {"member": "As", "HSE06": 0.981, "r²SCAN": 0.925, "TASK": 0.998, "LAK": 0.914}, {"member": "Sb", "HSE06": 0.991, "r²SCAN": 0.935, "TASK": 1.01, "LAK": 0.93}, {"member": "Te", "note": "In HSE06, r²SCAN, TASK and LAK its effect on the Fermi level is uncertain.", "HSE06": 1.423, "r²SCAN": 1.313, "TASK": 1.427, "LAK": 1.312}, {"member": "Bi", "HSE06": 0.956, "r²SCAN": 0.898, "TASK": 0.97, "LAK": 0.895}], "agreement": {"margin": 0.03, "all methods": {"on_each_member's_sign": {"agree": 5, "disagree": 0}, "on_each_pair's_order": {"agree": 5, "disagree": 0, "too_close_to_tell": 5}}, "r²SCAN against HSE06": {"on_each_member's_sign": {"agree": 5, "disagree": 0}, "on_each_pair's_order": {"agree": 5, "disagree": 0, "too_close_to_tell": 5}, "mean_difference": -0.067, "mean_absolute_difference_as_percent_of_the_mean_size": 6.3, "mean_absolute_difference_in_changes_between_members_as_percent_of_their_mean_size": 11.9}, "TASK against HSE06": {"on_each_member's_sign": {"agree": 5, "disagree": 0}, "on_each_pair's_order": {"agree": 5, "disagree": 0, "too_close_to_tell": 5}, "mean_difference": 0.0146, "mean_absolute_difference_as_percent_of_the_mean_size": 1.4, "mean_absolute_difference_in_changes_between_members_as_percent_of_their_mean_size": 3.7}, "LAK against HSE06": {"on_each_member's_sign": {"agree": 5, "disagree": 0}, "on_each_pair's_order": {"agree": 5, "disagree": 0, "too_close_to_tell": 5}, "mean_difference": -0.074, "mean_absolute_difference_as_percent_of_the_mean_size": 6.9, "mean_absolute_difference_in_changes_between_members_as_percent_of_their_mean_size": 11.5}}}, {"quantity": "the electrons' optical mass, in free electron masses", "methods_and_checks": ["Plane-wave PAW calculations in VASP 6.6.1 (our patched build) of ordered supercells with the undoped lattice, on r²SCAN's structures (with rVV10 in a layered host), with no spin–orbit coupling. Our own script unfolds their bands onto the host's. The masses missed our check against measured plasma energies: for 10 pairs of host and dopant, HSE06's median error was 32%, and the meta-GGAs' 19 to 34%. In HSE06, Mo in In₂O₃ got no mass, and counts as a miss. P in Ge was within 1%, Sn in In₂O₃ about 10% too light, C in GaAs 45% too heavy, and Nb in SrTiO₃ 65% too light. Two labs' masses for Al in ZnO themselves differ by a factor of 1.8. Between two shapes of cell, for 120 donors and acceptors in r²SCAN, the dopant's effect on the Fermi level differed by a median of 0.006 eV (2% of its depth), and for one in ten by over 0.04 eV (9%). Its effect on the mass differed by under 4% of the mass for nine in ten."], "members": [{"member": "P", "HSE06": 0.404, "r²SCAN": 0.425, "TASK": 0.394, "LAK": 0.428}, {"member": "As", "HSE06": 0.404, "r²SCAN": 0.425, "TASK": 0.395, "LAK": 0.428}, {"member": "Sb", "HSE06": 0.397, "r²SCAN": 0.417, "TASK": 0.388, "LAK": 0.418}, {"member": "Te", "note": "In HSE06, r²SCAN, TASK and LAK its effect on the Fermi level is uncertain.", "HSE06": 0.457, "r²SCAN": 0.489, "TASK": 0.453, "LAK": 0.486}, {"member": "Bi", "HSE06": 0.404, "r²SCAN": 0.426, "TASK": 0.396, "LAK": 0.426}], "agreement": {"margin": 0.04, "all methods": {"on_each_member's_sign": {"agree": 5, "disagree": 0}, "on_each_pair's_order": {"agree": 4, "disagree": 0, "too_close_to_tell": 6}}, "r²SCAN against HSE06": {"on_each_member's_sign": {"agree": 5, "disagree": 0}, "on_each_pair's_order": {"agree": 4, "disagree": 0, "too_close_to_tell": 6}, "mean_difference": 0.0232, "mean_absolute_difference_as_percent_of_the_mean_size": 5.6, "mean_absolute_difference_in_changes_between_members_as_percent_of_their_mean_size": null}, "TASK against HSE06": {"on_each_member's_sign": {"agree": 5, "disagree": 0}, "on_each_pair's_order": {"agree": 4, "disagree": 0, "too_close_to_tell": 6}, "mean_difference": -0.008, "mean_absolute_difference_as_percent_of_the_mean_size": 1.9, "mean_absolute_difference_in_changes_between_members_as_percent_of_their_mean_size": null}, "LAK against HSE06": {"on_each_member's_sign": {"agree": 5, "disagree": 0}, "on_each_pair's_order": {"agree": 4, "disagree": 0, "too_close_to_tell": 6}, "mean_difference": 0.024, "mean_absolute_difference_as_percent_of_the_mean_size": 5.8, "mean_absolute_difference_in_changes_between_members_as_percent_of_their_mean_size": null}}}, {"quantity": "the electrons' optical mass over that of the undoped host's rigid bands with as many, less one, in %", "methods_and_checks": ["Plane-wave PAW calculations in VASP 6.6.1 (our patched build) of ordered supercells with the undoped lattice, on r²SCAN's structures (with rVV10 in a layered host), with no spin–orbit coupling. Our own script unfolds their bands onto the host's. Between two shapes of cell, for 120 donors and acceptors in r²SCAN, the dopant's effect on the Fermi level differed by a median of 0.006 eV (2% of its depth), and for one in ten by over 0.04 eV (9%). Its effect on the mass differed by under 4% of the mass for nine in ten."], "members": [{"member": "P", "HSE06": 0.0, "r²SCAN": 3.0, "TASK": 2.0, "LAK": 2.0}, {"member": "As", "HSE06": 1.0, "r²SCAN": 3.0, "TASK": 3.0, "LAK": 2.0}, {"member": "Sb", "HSE06": -1.0, "r²SCAN": 1.0, "TASK": 1.0, "LAK": 0.0}, {"member": "Te", "note": "In HSE06, r²SCAN, TASK and LAK its effect on the Fermi level is uncertain.", "HSE06": 1.0, "r²SCAN": 6.0, "TASK": 5.0, "LAK": 4.0}, {"member": "Bi", "HSE06": 1.0, "r²SCAN": 3.0, "TASK": 3.0, "LAK": 2.0}], "agreement": {"margin": 8.0, "all methods": {"on_each_member's_sign": {"agree": 0, "disagree": 0, "too_close_to_tell": 5}, "on_each_pair's_order": {"agree": 0, "disagree": 0, "too_close_to_tell": 10}}, "r²SCAN against HSE06": {"on_each_member's_sign": {"agree": 0, "disagree": 0, "too_close_to_tell": 5}, "on_each_pair's_order": {"agree": 0, "disagree": 0, "too_close_to_tell": 10}, "mean_difference": 2.8, "mean_absolute_difference_as_percent_of_the_mean_size": null, "mean_absolute_difference_in_changes_between_members_as_percent_of_their_mean_size": null}, "TASK against HSE06": {"on_each_member's_sign": {"agree": 0, "disagree": 0, "too_close_to_tell": 5}, "on_each_pair's_order": {"agree": 0, "disagree": 0, "too_close_to_tell": 10}, "mean_difference": 2.4, "mean_absolute_difference_as_percent_of_the_mean_size": null, "mean_absolute_difference_in_changes_between_members_as_percent_of_their_mean_size": null}, "LAK against HSE06": {"on_each_member's_sign": {"agree": 0, "disagree": 0, "too_close_to_tell": 5}, "on_each_pair's_order": {"agree": 0, "disagree": 0, "too_close_to_tell": 10}, "mean_difference": 1.6, "mean_absolute_difference_as_percent_of_the_mean_size": null, "mean_absolute_difference_in_changes_between_members_as_percent_of_their_mean_size": null}}}]}